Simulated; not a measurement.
{"formula": "Bi3Pt3O11", "space_group": "Pn-3", "property": "band gap", "method": {"name": "HSE06, without phonons or spin–orbit coupling", "program": "dft", "known_error": "In our tests HSE06 closed several narrow gaps, of up to 0.3 eV, and an optical one of 0.75 eV. A zero can also be false where the real crystal has a lower symmetry."}, "notes": ["The calculation keeps the crystal's symmetry, so it could miss a gap that needs orbitals or charges to order, or atoms to pair."], "values": {"band_gap_eV": 0.0, "band_gap_with_spin_orbit_eV": null}, "structure": {"origin_choice": 2, "cell": {"a": 9.41}, "sites": [["Bi", "4b", 0, 0, 0], ["Bi", "8e", 0.3825, 0.3825, 0.3825], ["Pt", "12g", 0.0923, 0.75, 0.25], ["O", "8e", 0.1476, 0.1476, 0.1476], ["O", "12f", 0.6055, 0.25, 0.25], ["O", "24h", 0.0389, 0.0824, 0.7557]], "relaxed_in": "r²SCAN", "starting_structure": "a calculated one from the Materials Project"}, "ground_state": {"method": "r²SCAN", "program": "dft", "energy_above_hull_meV_per_atom": 0, "band_gap_eV": 0.0, "band_gap_with_spin_orbit_eV": 0.0, "magnetic_order": "none"}, "notes_on_the_results": {"notes": ["HSE06 with spin–orbit coupling wasn't run, since it would probably need more memory than a run is given here.", "The remaining notes are on the crystal's structure and ground state.", "The ground state's Fermi level lies about 0.2 eV below a gap of about 1.3 eV, with 4 holes between them for every 68 atoms."]}, "run_times": {"this_property": ["HSE06 single point with band energies (68 atoms, 4 k-points, bands at 6 k-points): 51 s on 32 vCPUs (Intel Xeon).", "HSE06 single point (68 atoms, 4 k-points): 20 s on 16 vCPUs (AMD EPYC).", "Together these used 33 vCPU-minutes."]}}